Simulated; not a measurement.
{"formula": "CaTiO3", "space_group": "I4/mcm", "property": "Seebeck coefficient against doping and temperature", "of": {"carriers": "electrons"}, "method": {"name": "Boltzmann equation at a constant relaxation time, on r²SCAN's bands with spin–orbit coupling", "program": "The DFT code and BoltzTraP2 26.3.1"}, "notes": ["BoltzTraP2 interpolated the bands from 250 k-points that symmetry leaves distinct, and misses further points near the edges by about 1 meV.", "Each mass is that of one parabolic band with as many electrons and the same conductivity or Seebeck coefficient.", "The values without an axis are for grains of all orientations side by side.", "While one sign of carrier conducts, the coefficient depends on how the relaxation time changes with energy, and not on its length. The second set of values has scattering in proportion to the density of states, which in doped crystals missed measurements by more, nearly always falling short, and sometimes had the wrong sign.", "Doping only moves the Fermi level in the static crystal's bands, which is crude at 10²¹ per cm³. Phonon drag and polarons are left out, and whether the crystal can be so doped or so heated isn't calculated.", "The remaining notes are on the crystal's structure and ground state.", "The gap in r²SCAN is typically 20 to 30% too narrow, by our tests."], "caution": "Some of these results are doubtful; see the notes after them.", "values": {"net_doping_per_cm3": [1e+18, 1e+19, 1e+20, 1e+21], "seebeck_coefficient_microvolt_per_K": {"300 K": [-666, -468, -270, -87], "600 K": [-734, -536, -338, -147], "900 K": [-776, -578, -380, -187]}, "seebeck_coefficient_with_scattering_by_density_of_states_microvolt_per_K": {"300 K": [-641, -444, -251, -71], "600 K": [-710, -512, -314, -123], "900 K": [-750, -551, -353, -160]}, "seebeck_coefficient_by_axis_microvolt_per_K": {"a": {"300 K": [-667, -469, -272, -91], "600 K": [-741, -543, -345, -157], "900 K": [-787, -588, -390, -198]}, "c": {"300 K": [-665, -466, -269, -83], "600 K": [-727, -529, -331, -138], "900 K": [-766, -568, -369, -175]}}, "conductivity_over_relaxation_time_1e18_per_ohm_m_s": {"300 K": [0.032, 0.32, 3.2, 31], "600 K": [0.031, 0.31, 3.1, 30], "900 K": [0.03, 0.3, 3.0, 29]}, "conductivity_over_relaxation_time_by_axis_1e18_per_ohm_m_s": {"a": {"300 K": [0.023, 0.23, 2.3, 23], "600 K": [0.023, 0.23, 2.3, 23], "900 K": [0.023, 0.23, 2.3, 23]}, "c": {"300 K": [0.051, 0.51, 5.0, 48], "600 K": [0.047, 0.47, 4.7, 45], "900 K": [0.044, 0.44, 4.3, 41]}}, "fermi_level_above_the_conduction_band_bottom_eV": {"300 K": [-0.14, -0.08, -0.01, 0.09], "600 K": [-0.32, -0.2, -0.08, 0.07], "900 K": [-0.53, -0.35, -0.17, 0.04]}, "conductivity_mass_in_electron_masses": {"300 K": [0.88, 0.88, 0.88, 0.9], "600 K": [0.91, 0.91, 0.91, 0.93], "900 K": [0.94, 0.94, 0.95, 0.97]}, "seebeck_mass_in_electron_masses": {"300 K": [3.8, 3.8, 3.7, 3.1], "600 K": [3.2, 3.2, 3.2, 3.0], "900 K": [3.0, 3.0, 3.0, 2.9]}, "highest_power_factor_over_relaxation_time_1e10_W_per_m_K2_s": {"300 K": 30, "600 K": 66, "900 K": 100}, "doping_at_that_power_factor_per_cm3": {"300 K": 4e+20, "600 K": 9e+20, "900 K": 1e+21}, "seebeck_coefficient_at_that_power_factor_microvolt_per_K": {"300 K": -164, "600 K": -159, "900 K": -187}, "gap_of_these_bands_eV": 2.73}, "structure": {"cell": {"a": 5.362, "c": 7.778}, "sites": [["Ca", "4b", 0, 0.5, 0.25], ["Ti", "4c", 0, 0, 0], ["O", "4a", 0, 0, 0.25], ["O", "8h", 0.1914, 0.6914, 0]], "relaxed_in": "r²SCAN", "starting_structure": "a calculated one from the Materials Project"}, "ground_state": {"method": "r²SCAN", "program": "dft", "energy_above_hull_meV_per_atom": 18, "magnetic_order": "none"}, "notes_on_the_results": {"notes": ["The bands have a gap of 2.73 eV, against a gap of 2.74 eV without spin–orbit coupling.", "Within 0.3 eV of their bottom, the conduction bands have minima at Γ (one valley), at Γ (one valley, 0.02 eV higher) and at Γ (one valley, 0.12 eV higher).", "The highest power factor is sought among the dopings of 10¹⁷ to 10²¹ per cm³ that give the coefficient the carriers' own sign, and leave the Fermi level within 0.5 eV of the gap. At 900 K it is still rising at one of those limits.", "The remaining notes are on the crystal's structure and ground state.", "The crystal lies 18 meV per atom above another structure of this formula, a measured one (COD 1567488) in space group Pnma."], "on_the_method": {"known_error": "In our only tests with gaps over 1 eV in r²SCAN, on three oxides and TiCoSb, whose gaps reach 2.2 eV, it fell short of all 14 measured coefficients, typically by a third."}}, "run_times": {"this_property": ["r²SCAN+SOC single point with band energies, 3 runs (10 atoms, 75 k-points): from 5 s (bands at 40 k-points) to 12 s (bands at 124 k-points) on 16 vCPUs (AMD EPYC), summing to 29 s.", "BoltzTraP2, band interpolation and Boltzmann transport (10 atoms, 12 bands, 250 irreducible k-points): 11 s on 4 vCPUs (AMD EPYC).", "BoltzTraP2, band interpolation and search for valleys (10 atoms, 12 bands, 250 irreducible k-points): 3 s on 4 vCPUs (AMD EPYC).", "Together these used 8.7 vCPU-minutes."]}}